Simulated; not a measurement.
{"formula": "SrVO2(PO4)", "space_group": "P2_1/c", "property": "Seebeck coefficient against doping and temperature", "of": {"carriers": "electrons"}, "method": {"name": "Boltzmann equation at a constant relaxation time, on HSE06's bands with spin–orbit coupling, as our own script fitted them to its levels and r²SCAN's", "program": "The DFT code and BoltzTraP2 26.3.1", "known_error": "In our only tests with gaps over 1 eV in r²SCAN, on three oxides and TiCoSb, whose gaps reach 2.2 eV, it fell short of all 14 measured coefficients, typically by a third. Our checks add no k-points between the lines that a note describes, so a value can occasionally be off by several times what they show, above all where many bands cross near an edge, as in a supercell."}, "notes": ["Each mass is that of one parabolic band with as many electrons and the same conductivity or Seebeck coefficient.", "The values without an axis are for grains of all orientations side by side. In so low a symmetry the axes are the conductivity's principal ones, which are found anew at each doping and temperature.", "While one sign of carrier conducts, the coefficient depends on how the relaxation time changes with energy, and not on its length. The second set of values has scattering in proportion to the density of states, which in doped crystals missed measurements by more, nearly always falling short, and sometimes had the wrong sign.", "The highest power factor is sought among the dopings of 10¹⁷ to 10²¹ per cm³ that give the coefficient the carriers' own sign, and leave the Fermi level within 0.5 eV of the gap.", "Doping only moves the Fermi level in the static crystal's bands, which is crude at 10²¹ per cm³. Phonon drag and polarons are left out, and whether the crystal can be so doped or so heated isn't calculated.", "The remaining notes are on the crystal's structure and ground state.", "In our tests on thirteen oxides of pentavalent V, the gap in r²SCAN was from 13% narrower than the measured one to 30% wider, and more often wider."], "caution": "Some of these results are doubtful; see the notes after them.", "values": {"net_doping_per_cm3": [1e+18, 1e+19, 1e+20, 1e+21], "seebeck_coefficient_microvolt_per_K": {"300 K": [-725, -527, -329, -135], "600 K": [-778, -580, -381, -182], "900 K": [-805, -607, -408, -208]}, "seebeck_coefficient_with_scattering_by_density_of_states_microvolt_per_K": {"300 K": [-686, -488, -290, -97], "600 K": [-756, -558, -359, -162], "900 K": [-791, -593, -394, -196]}, "seebeck_coefficient_by_axis_microvolt_per_K": {"best conducting": {"300 K": [null, null, null, null], "600 K": [null, null, null, null], "900 K": [null, null, null, null]}, "second": {"300 K": [-728, -529, -331, -125], "600 K": [-768, -570, -371, -171], "900 K": [-798, -600, -401, -201]}, "third": {"300 K": [-741, -543, -345, -151], "600 K": [-793, -594, -396, -196], "900 K": [-816, -618, -419, -219]}}, "conductivity_over_relaxation_time_1e18_per_ohm_m_s": {"300 K": [0.0024, 0.024, 0.24, null], "600 K": [null, null, null, null], "900 K": [null, null, null, null]}, "conductivity_over_relaxation_time_by_axis_1e18_per_ohm_m_s": {"best conducting": {"300 K": [null, null, null, null], "600 K": [null, null, null, null], "900 K": [null, null, null, null]}, "second": {"300 K": [0.0029, 0.029, 0.29, 2.3], "600 K": [0.0015, 0.015, 0.15, 1.3], "900 K": [0.00098, 0.0098, 0.097, 0.87]}, "third": {"300 K": [0.0014, 0.014, 0.14, 1.2], "600 K": [0.00087, 0.0086, 0.086, 0.78], "900 K": [0.00062, 0.0062, 0.062, 0.57]}}, "fermi_level_above_the_conduction_band_bottom_eV": {"300 K": [-0.17, -0.11, -0.05, 0.02], "600 K": [-0.39, -0.28, -0.16, -0.03], "900 K": [-0.63, -0.45, -0.27, -0.09]}, "conductivity_mass_in_electron_masses": {"300 K": [12, 12, 12, null], "600 K": [null, null, null, null], "900 K": [null, null, null, null]}, "seebeck_mass_in_electron_masses": {"300 K": [6.0, 6.0, 6.0, 5.3], "600 K": [4.5, 4.5, 4.5, 4.1], "900 K": [3.7, 3.7, 3.7, 3.4]}, "highest_power_factor_over_relaxation_time_1e10_W_per_m_K2_s": {"300 K": null, "600 K": null, "900 K": null}, "doping_at_that_power_factor_per_cm3": {"300 K": null, "600 K": null, "900 K": null}, "seebeck_coefficient_at_that_power_factor_microvolt_per_K": {"300 K": null, "600 K": null, "900 K": null}, "gap_of_these_bands_eV": 4.07}, "structure": {"cell": {"a": 5.492, "b": 9.799, "c": 8.493, "beta": 91.08}, "sites": [["Sr", "4e", 0.1468, 0.1875, 0.425], ["V", "4e", 0.338, 0.59, 0.4116], ["P", "4e", 0.3362, 0.608, 0.7851], ["O", "4e", 0.0819, 0.6349, 0.3293], ["O", "4e", 0.1185, 0.5781, 0.8851], ["O", "4e", 0.257, 0.6617, 0.6182], ["O", "4e", 0.3106, 0.0735, 0.9672], ["O", "4e", 0.4739, 0.0311, 0.2702], ["O", "4e", 0.4924, 0.2169, 0.6411]], "relaxed_in": "r²SCAN", "starting_structure": "a measured one from the Crystallography Open Database"}, "ground_state": {"method": "r²SCAN", "program": "dft", "energy_above_hull_meV_per_atom": 0, "magnetic_order": "none"}, "notes_on_the_results": {"notes": ["The electrons are so heavy that they may hop rather than move in bands, which the calculation assumes.", "The bands are r²SCAN's, corrected by a fit to HSE06's own levels at 36 k-points. Near the edges the fit misses a point that is left out of it by about 4 meV, on average.", "The bands have a gap of 4.07 eV, against a gap of 2.79 eV in r²SCAN with spin–orbit coupling.", "Within 0.3 eV of their bottom, the conduction bands have minima at the zone-boundary point k = (0.5, 0, 0) (one valley), at the zone-boundary point k = (0.5, 0, −0.5) (one valley, 0.06 eV higher), at the zone-boundary point k = (0.5, 0, 0) (one valley, 0.16 eV higher) and at the zone-boundary point k = (0.5, 0.5, −0.5) (one valley, 0.22 eV higher). Here k is in the reciprocal axes of the conventional cell. Valleys with a barrier of under 15 meV between them count as one. Where two bands cross, the interpolation can make the crossing look like a valley.", "The sums count the calculated bands' states within 1.2 eV of the band edges, with BoltzTraP2's limit on the Fermi function's argument (fd._FD_XMAX) set to 60. For the second set, our script finds the mean squared velocity at each energy in bins of 0.005 meV, on up to eight randomly shifted k-meshes.", "BoltzTraP2 interpolated the bands from 112 k-points that symmetry leaves distinct, and misses further points near the edges by about 2 meV. The crystal's lattice planes lie up to 9.8 Å apart, so each k-point near a band edge was put on a line of 12 across the zone, at right angles to those planes. As a check, the sums were repeated with lines of half as many, and with a Fourier series that is smoother from one line to the next, each time with other random shifts. That changes the given tables of Seebeck coefficients and conductivities by 5% or less, with a coefficient's size taken as at least 86 μV/K and at most 500. Any that it changes by over 5%, or doesn't give, is null, as is an axis's coefficient wherever its conductivity is. So is any mass or power factor that rests on one, or itself changes by over 10%, or whose best doping isn't settled."]}, "run_times": {"this_property": ["r²SCAN+SOC single point with band energies, 4 runs (36 atoms, 24 k-points): from 23 s (bands at 4 k-points) to 77 s (bands at 45 k-points) on 16 vCPUs (AMD EPYC), summing to 3.0 min.", "Gaussian-process model of a hybrid's correction to the bands, 3 runs: 1 to 2 s each on 4 vCPUs (AMD EPYC), summing to 4 s.", "HSE06+SOC single point with band energies, 5 runs (36 atoms, 12 k-points, bands at 6 k-points, light settings): 1.9 to 2.3 min each on 32 vCPUs (AMD EPYC), summing to 10 min.", "r²SCAN+SOC single point with band energies, 2 runs (36 atoms, 24 k-points, bands at 43 k-points): 2.3 to 3.3 min each on 16 vCPUs (Intel Xeon).", "BoltzTraP2, band interpolation and Boltzmann transport, 3 runs (36 atoms, 28 bands): from 23 s to 28 s (both of those: 112 irreducible k-points) on 4 vCPUs (AMD EPYC), summing to 79 s.", "BoltzTraP2, band interpolation and search for valleys (36 atoms, 28 bands, 32 irreducible k-points): 2 s on 4 vCPUs (AMD EPYC).", "Together these used 7.8 vCPU-hours."]}}